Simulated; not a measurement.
{"formula": "NiCo2O6", "space_group": "C2/m", "property": "effective masses", "method": {"name": "r²SCAN+U+rVV10 without spin–orbit coupling or phonons, as the bare bands' conductivity masses, averaged over each edge's carriers at 300 K", "program": "The DFT code and BoltzTraP2 26.3.1"}, "notes": ["A carrier's mass is the harmonic mean over directions.", "The distance to the next band is the least at one k-point, among the states within 0.1 eV of the edge.", "The masses are averaged over magnetic domains.", "The moments are held in their order, which a real crystal may have lost at 300 K. Another order, even of nearly the same energy, can halve or double a heavy mass.", "These masses can depend strongly on the U, and with the same U two codes differed by a quarter in one of our tests. Real carriers in such a crystal may hop as small polarons, which are left out.", "The remaining notes are on the crystal's structure and ground state.", "In our tests on oxides, the gap in r²SCAN with a U missed measured ones by 0.5 eV on average, and was about as often too wide as too narrow.", "r²SCAN+U+rVV10 can choose the wrong magnetic order, or give one to a crystal that really has none."], "caution": "Some of these results are doubtful; see the notes after them.", "values": {"electron_mass_mₑ": 5.7, "electron_masses_by_direction_mₑ": {"along b": 3.2, "at 24° from the normal to the ab plane": 6.8, "along [10−1]": 14}, "electron_mass_within_layers_mₑ": 4.5, "electron_density_of_states_mass_mₑ": 9.3, "effective_density_of_conduction_states_at_300_K_per_cm3": 7.1e+20, "distance_to_the_next_conduction_band_of_its_spin_eV": 0.05, "hole_mass_mₑ": 2.3, "hole_masses_by_direction_mₑ": {"at 19° from [10−1]": 1.8, "along b": 2.6, "at 22° from [101]": 2.6}, "hole_mass_within_layers_mₑ": 2.6, "hole_density_of_states_mass_mₑ": 7.4, "effective_density_of_valence_states_at_300_K_per_cm3": 5.1e+20, "distance_to_the_next_valence_band_of_its_spin_eV": 0.06}, "structure": {"cell": {"a": 11.899, "b": 2.794, "c": 5.43, "beta": 100.81}, "sites": [["Ni", "2a", 0, 0, 0], ["Co", "4i", 0.3338, 0, 0.6668], ["O", "4i", 0.1575, 0, 0.1032], ["O", "4i", 0.1748, 0, 0.5633], ["O", "4i", 0.4928, 0, 0.7712]], "relaxed_in": "r²SCAN+U+rVV10 (U = 2.4 eV on Ni and 2.3 eV on Co)", "starting_structure": "a calculated one from the Materials Project"}, "ground_state": {"method": "r²SCAN+U+rVV10", "program": "dft", "energy_above_hull_meV_per_atom": 185, "magnetic_order": "antiferromagnetic"}, "notes_on_the_results": {"notes": ["The magnetic cell is twice as large as the crystal's primitive cell. That folds the bands, so the next band can be the same one, brought from another wavevector."], "on_the_method": {"known_error": "We have no test on magnets or on bands as narrow as its electrons', whose masses depend strongly on the functional and the U, and whose real carriers often hop as small polarons."}}, "run_times": {"this_property": ["r²SCAN+U+rVV10 single point with band energies, 6 runs (18 atoms, 240 k-points, spin-polarised): from 18 s (bands at 2 k-points) to 71 s (bands at 320 k-points) on 16 vCPUs (AMD EPYC), summing to 4.9 min.", "BoltzTraP2, band interpolation and Boltzmann transport (18 atoms, 16 bands, 702 irreducible k-points): 30 s on 4 vCPUs (AMD EPYC).", "Together these used 80 vCPU-minutes."]}}